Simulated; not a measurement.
{"reaction": "Ti(C5Me5)(OiPr)3 → Ti(C5Me5)(OH)(OiPr)2 + propene", "what": "Loss of an alkene from OiPr in triisopropoxo(pentamethylcyclopentadienyl)titanium, in the gas", "ligands": {"C5Me5": "pentamethylcyclopentadienyl", "OiPr": "isopropoxo", "OH": "hydroxo"}, "about": "Each species is calculated as one uncharged molecule in vacuum, in its lowest form found, whatever its form in a real solid, liquid or vapour. Molecules are chosen to fill series, and some have never been made.", "series": ["Loss of an alkene from OiPr in Ti(OiPr)3Z, in the gas"], "method": {"program": "The DFT code, in Gaussian basis sets, with all electrons and scalar relativity (X2C).", "structures": "Shapes, conformers and spins were searched with the learned potential OrbMol-v2. The lowest few of each spin were then relaxed in PBE0-D3(BJ), which also gave the harmonic vibrations. That used x2c-TZVPPall on C and H, and the energies' basis on other atoms.", "energies": "Single points on those structures, each with a search for lower electronic states, in x2c-TZVPPall (quadruple zeta from K on) with added diffuse functions, and with no counterpoise correction. Open shells are unrestricted, and so is a singlet where that lowers it. Each species has the spin that is lowest in ωB97M-V, which is the main method. ωB97M(2) is a double hybrid.", "thermal_terms": "An ideal gas at 1 bar, of rigid rotors with PBE0-D3(BJ)'s unscaled harmonic vibrations. The entropy of modes under about 100 cm⁻¹ is damped by Grimme's formula. Only one conformer counts, so entropies and free energies of floppy molecules are rough. All the methods share these terms, and the spin–orbit shift.", "charges_and_bond_orders": "Intrinsic charges and spin populations come from the DFT code's own form of intrinsic atomic orbitals, and bond orders are Wiberg–Mayer indices in similar orbitals.", "spin_orbit_coupling": "Only degenerate radicals' first-order lowering is counted, from their PBE0 orbitals, or for a free atom from the DFT code's built-in PBE atom."}, "check_against_measurements": "This kind of step is unchecked, as the check had no such case. On 16 measured enthalpies of reductive elimination (of H2, CH4, SiH4 or a halogen, mostly from groups 13 and 14), ωB97M-V is off by a mean of 11 kJ/mol (3.7%), and passes the marks that were set beforehand.", "check_of_the_search": "Of 139 random reactions that were searched again, with 2.5 times the effort and other random starts, 0 of 263 species and 2 of 32 saddles came out over 4 kJ/mol lower. The largest fall in a barrier was 41 kJ/mol (13%). The reaction enthalpies moved by a mean of 0.1 kJ/mol (0.04%). That leaves out 1 whose repeat hadn't ended.", "products_less_reactants": {"enthalpy_at_298_K_kJ_per_mol": {"ωB97M-V": 74.9, "PBE0-D3(BJ)": 83.8, "r²SCAN-D4": 78.3, "ωB97M(2)": 78.7}, "agreement": "The 4 values agree on its sign. They span 9 kJ/mol, or 12% of ωB97M-V's.", "its_parts_kJ_per_mol": {"ωB97M-V electronic energy": 86.0, "spin–orbit shift": 0.0, "PBE0-D3(BJ) zero-point energy": -12.8, "heating to 298 K": 1.7}, "PBE0-D3(BJ)_entropy_at_298_K_J_per_mol_K": 185, "ωB97M-V_Gibbs_energy_at_1_bar_kJ_per_mol": {"298 K": 20, "500 K": -21, "700 K": -62}, "D3(BJ)_dispersion's_part_of_PBE0's_value_kJ_per_mol": 22.6}, "barrier": {"path": "One step, in the reactant's spin, in which a hydrogen moves from the alkyl group's second carbon to the ligand's donor atom, whose bond to that group breaks. No other mechanism was searched, and one may be faster.", "search": "It's the lowest found in 48 tries with the learned potential OrbMol-v2, refined in PBE0-D3(BJ). It was followed downhill to both sides in PBE0-D3(BJ) too.", "check_against_measurements": "This kind of step is unchecked, as the check had no such case. A check on 9 measured activation energies (of β-hydride elimination from alkyls of B, Al and Ga, and of the decay of SiH4, Si2H6 and GeH4) missed its marks, as only 5 gave a saddle in PBE0. With ωB97M-V added for such saddles, 9 of the same cases give one, and ωB97M-V is off by a mean of 10 kJ/mol (6.3%), and most on Si2H6, whose saddle lies under its products. Its changes between like molecules are 83% off, and too few are clear for a verdict.", "from_the_separate_reactants_to_the_saddle_without_tunnelling": {"enthalpy_at_298_K_kJ_per_mol": {"ωB97M-V": 250.6, "PBE0-D3(BJ)": 245.4, "r²SCAN-D4": 226.8, "ωB97M(2)": 247.3}, "agreement": "The 4 values agree on its sign. They span 24 kJ/mol, or 10% of ωB97M-V's.", "its_parts_kJ_per_mol": {"ωB97M-V electronic energy": 271.2, "spin–orbit shift": 0.0, "PBE0-D3(BJ) zero-point energy": -20.3, "heating to 298 K": -0.2}, "PBE0-D3(BJ)_entropy_at_298_K_J_per_mol_K": -5, "ωB97M-V_Gibbs_energy_at_1_bar_kJ_per_mol": {"298 K": 252, "500 K": 252, "700 K": 252}, "D3(BJ)_dispersion's_part_of_PBE0's_value_kJ_per_mol": -2.1}, "saddle_in_PBE0-D3(BJ)": {"imaginary_wavenumber_cm⁻¹": 1610, "breaking": [{"bond": "C–H", "length_Å": 1.286, "order": 0.47}, {"bond": "O–C", "length_Å": 2.089, "order": 0.32}], "forming": [{"bond": "O–H", "length_Å": 1.374, "order": 0.29}], "moving_hydrogen's_intrinsic_charge_e": 0.33, "centre's_intrinsic_charge_e": 1.41, "atoms_Å": "Ti 0.000 0.000 0.000; C 0.137 -1.614 -2.989; C -0.627 -1.543 -1.713; C -0.334 -2.285 -0.541; C 0.774 -3.267 -0.381; C -1.295 -1.951 0.444; C -1.381 -2.574 1.796; C -2.172 -0.987 -0.113; C -3.336 -0.333 0.550; C -1.765 -0.746 -1.450; C -2.446 0.185 -2.389; H 0.014 -0.708 -3.583; H -0.193 -2.459 -3.601; H 1.204 -1.738 -2.799; H 1.047 -3.392 0.668; H 1.666 -2.944 -0.919; H 0.490 -4.252 -0.766; H -0.446 -2.480 2.351; H -2.170 -2.122 2.396; H -1.609 -3.641 1.712; H -4.279 -0.792 0.239; H -3.388 0.727 0.291; H -3.279 -0.405 1.637; H -3.439 -0.188 -2.655; H -2.559 1.173 -1.939; H -1.879 0.307 -3.311; C 0.548 0.367 4.163; C -0.412 0.529 2.998; C -0.998 1.928 2.940; O 0.251 0.225 1.806; H 0.042 0.545 5.114; H 1.372 1.079 4.074; H 0.964 -0.642 4.176; H -1.238 -0.182 3.138; H -1.678 2.020 2.092; H -0.201 2.664 2.818; H -1.546 2.159 3.856; C 4.083 0.245 -1.016; C 3.423 0.734 0.124; C 3.505 0.098 1.450; O 1.664 -0.136 -0.591; H 4.781 -0.573 -0.883; H 4.286 0.934 -1.828; H 2.896 -0.219 -1.192; H 2.971 1.719 0.083; H 2.553 0.164 1.976; H 3.824 -0.941 1.372; H 4.259 0.646 2.030; C -0.817 4.025 -0.352; C 0.126 2.854 -0.564; C 0.886 2.977 -1.874; O -0.612 1.663 -0.547; H -1.554 4.054 -1.157; H -1.347 3.923 0.595; H -0.272 4.972 -0.345; H 0.855 2.853 0.265; H 1.522 2.104 -2.022; H 1.505 3.877 -1.889; H 0.180 3.029 -2.706"}}, "rates": {"method": "Transition-state theory for this one path, with no tunnelling or recrossing. It's capped where the step or its reverse would outrun the collisions of hard spheres 5 Å across. It's the forward rate alone, in the high-pressure limit, so a small molecule at a reactor's pressure can be far slower, and a surface far faster. The rates aren't checked against measurements, and an error of 10 kJ/mol changes one 8-fold at 300 °C. The methods share their entropies, whose error can be tenfold too, and isn't in the spread.", "200 °C": {"log10_of_the_rate_per_s": {"ωB97M-V": -14.9, "PBE0-D3(BJ)": -14.3, "r²SCAN-D4": -12.2, "ωB97M(2)": -14.5}, "spread_across_methods_in_powers_of_ten": 2.6, "in_ωB97M-V": {"set_by": "the saddle", "ΔH_kJ_per_mol": 251, "log10_of_the_prefactor_of_exp(−ΔH/RT)_per_s": 12.9}}, "300 °C": {"log10_of_the_rate_per_s": {"ωB97M-V": -9.9, "PBE0-D3(BJ)": -9.4, "r²SCAN-D4": -7.7, "ωB97M(2)": -9.6}, "spread_across_methods_in_powers_of_ten": 2.2, "in_ωB97M-V": {"set_by": "the saddle", "ΔH_kJ_per_mol": 252, "log10_of_the_prefactor_of_exp(−ΔH/RT)_per_s": 13.0}}, "400 °C": {"log10_of_the_rate_per_s": {"ωB97M-V": -6.4, "PBE0-D3(BJ)": -6.0, "r²SCAN-D4": -4.5, "ωB97M(2)": -6.1}, "spread_across_methods_in_powers_of_ten": 1.9, "in_ωB97M-V": {"set_by": "the saddle", "ΔH_kJ_per_mol": 252, "log10_of_the_prefactor_of_exp(−ΔH/RT)_per_s": 13.2}}}, "species": [{"species": "Ti(C5Me5)(OiPr)3", "name": "triisopropoxo(pentamethylcyclopentadienyl)titanium", "formula": "C19H36O3Ti", "spin": "singlet", "starts_relaxed": {"by the learned potential": 48, "by DFT, until clearly higher": 2}, "in_PBE0-D3(BJ)": {"bonds_to_the_centre": [{"ligand": "C5Me5", "count": 1, "binds": "by 5 of its 5 possible donor atoms", "distances_Å": {"Ti–C": [2.361, 2.367, 2.369, 2.392, 2.404]}, "sum_of_those_bonds'_orders": 1.1, "ligand's_intrinsic_charge_e": -0.27}, {"ligand": "OiPr", "count": 1, "distances_Å": {"Ti–O": 1.792}, "bond_order": 1.0, "relaxed_force_constant_N_per_m": 363, "ligand's_intrinsic_charge_e": -0.35}, {"ligand": "OiPr", "count": 1, "distances_Å": {"Ti–O": 1.826}, "bond_order": 0.9, "relaxed_force_constant_N_per_m": 296, "ligand's_intrinsic_charge_e": -0.4}, {"ligand": "OiPr", "count": 1, "distances_Å": {"Ti–O": 1.842}, "bond_order": 0.87, "relaxed_force_constant_N_per_m": 299, "ligand's_intrinsic_charge_e": -0.41}], "angles_degrees": {"C5Me5–Ti–O": [110, 116, 119], "O–Ti–O": [102, 104]}, "centre's_charge_e": {"intrinsic": 1.43, "Bader": 2.17}, "dipole_moment_D": 1.74, "highest_filled_level_eV": -6.07, "orbital_gap_eV": 5.54, "zero_point_energy_kJ_per_mol": 1357.8, "entropy_at_298_K_J_per_mol_K": 808, "strongest_harmonic_infrared_bands_[cm⁻¹,km/mol]": [[1027, 180], [1164, 196], [1214, 374], [3044, 276], [3128, 198]], "atoms_Å": "Ti 0.000 0.000 0.000; C -0.232 -1.336 -3.076; C -0.758 -1.477 -1.690; C -0.201 -2.266 -0.655; C 0.997 -3.139 -0.785; C -0.993 -2.081 0.507; C -0.771 -2.737 1.828; C -2.060 -1.203 0.174; C -3.172 -0.776 1.072; C -1.918 -0.838 -1.182; C -2.811 0.060 -1.962; H -0.403 -0.329 -3.458; H -0.721 -2.039 -3.758; H 0.840 -1.531 -3.116; H 1.384 -3.434 0.190; H 1.802 -2.627 -1.314; H 0.752 -4.051 -1.336; H 0.288 -2.921 2.011; H -1.144 -2.126 2.650; H -1.283 -3.702 1.879; H -4.100 -1.293 0.812; H -3.367 0.295 1.003; H -2.956 -1.007 2.115; H -3.285 -0.482 -2.784; H -3.602 0.474 -1.337; H -2.245 0.894 -2.382; C 0.561 0.796 3.931; C -0.597 0.900 2.957; C -1.266 2.261 3.005; O -0.142 0.649 1.664; H 0.222 0.959 4.956; H 1.320 1.545 3.693; H 1.023 -0.191 3.872; H -1.342 0.137 3.222; H -2.087 2.307 2.288; H -0.545 3.041 2.750; H -1.663 2.465 4.001; C 4.031 0.546 -0.202; C 2.891 0.065 0.676; C 3.295 -1.124 1.528; O 1.799 -0.279 -0.134; H 4.892 0.836 0.403; H 3.720 1.406 -0.796; H 4.338 -0.249 -0.885; H 2.595 0.884 1.348; H 2.455 -1.452 2.143; H 3.604 -1.956 0.892; H 4.125 -0.866 2.190; C -0.468 3.808 -0.774; C 0.452 2.623 -0.998; C 1.279 2.765 -2.261; O -0.324 1.451 -1.088; H -1.164 3.901 -1.611; H -1.047 3.670 0.140; H 0.101 4.736 -0.689; H 1.139 2.558 -0.140; H 1.904 1.881 -2.401; H 1.924 3.645 -2.215; H 0.621 2.861 -3.128"}}, {"species": "Ti(C5Me5)(OH)(OiPr)2", "name": "hydroxodiisopropoxo(pentamethylcyclopentadienyl)titanium", "formula": "C16H30O3Ti", "spin": "singlet", "starts_relaxed": {"by the learned potential": 48, "by DFT, until clearly higher": 2}, "in_PBE0-D3(BJ)": {"bonds_to_the_centre": [{"ligand": "C5Me5", "count": 1, "binds": "by 5 of its 5 possible donor atoms", "distances_Å": {"Ti–C": [2.351, 2.355, 2.364, 2.4, 2.403]}, "sum_of_those_bonds'_orders": 1.13, "ligand's_intrinsic_charge_e": -0.25}, {"ligand": "OH", "count": 1, "distances_Å": {"Ti–O": 1.856}, "bond_order": 0.88, "relaxed_force_constant_N_per_m": 295, "ligand's_intrinsic_charge_e": -0.44}, {"ligand": "OiPr", "count": 1, "distances_Å": {"Ti–O": 1.786}, "bond_order": 1.01, "relaxed_force_constant_N_per_m": 367, "ligand's_intrinsic_charge_e": -0.34}, {"ligand": "OiPr", "count": 1, "distances_Å": {"Ti–O": 1.837}, "bond_order": 0.88, "relaxed_force_constant_N_per_m": 297, "ligand's_intrinsic_charge_e": -0.41}], "angles_degrees": {"C5Me5–Ti–O": [110, 111, 122], "O–Ti–O": [103, 107]}, "centre's_charge_e": {"intrinsic": 1.44, "Bader": 2.17}, "dipole_moment_D": 2.06, "highest_filled_level_eV": -6.13, "orbital_gap_eV": 5.55, "zero_point_energy_kJ_per_mol": 1135.7, "entropy_at_298_K_J_per_mol_K": 729, "strongest_harmonic_infrared_bands_[cm⁻¹,km/mol]": [[634, 259], [1016, 172], [1156, 138], [1211, 408], [3043, 256]], "atoms_Å": "Ti 0.000 0.000 0.000; C 0.171 3.411 0.072; C 0.999 2.181 -0.056; C 1.267 1.517 -1.281; C 0.776 1.957 -2.617; C 2.089 0.394 -1.004; C 2.674 -0.530 -2.014; C 2.304 0.352 0.396; C 3.095 -0.656 1.155; C 1.637 1.462 0.979; C 1.635 1.770 2.433; H 0.635 4.248 -0.455; H 0.045 3.702 1.114; H -0.823 3.251 -0.351; H 0.768 1.137 -3.335; H 1.411 2.747 -3.028; H -0.240 2.349 -2.547; H 2.844 -1.525 -1.604; H 2.027 -0.636 -2.885; H 3.638 -0.153 -2.368; H 3.294 -1.546 0.557; H 2.566 -0.968 2.057; H 4.062 -0.246 1.461; H 1.331 0.894 3.008; H 0.945 2.579 2.672; H 2.632 2.070 2.769; O -1.552 0.947 -0.377; H -2.311 0.412 -0.615; C -1.343 -3.201 -2.153; C -0.022 -2.735 -1.569; C 0.552 -3.734 -0.583; O -0.207 -1.501 -0.944; H -1.219 -4.144 -2.688; H -2.073 -3.349 -1.354; H -1.736 -2.458 -2.848; H 0.694 -2.601 -2.391; H -0.152 -3.901 0.235; H 0.751 -4.690 -1.070; H 1.484 -3.360 -0.157; C -2.196 -0.505 2.966; C -1.189 -1.383 2.245; C -0.591 -2.436 3.157; O -0.150 -0.583 1.736; H -1.716 -0.006 3.810; H -2.581 0.261 2.291; H -3.033 -1.096 3.342; H -1.703 -1.896 1.417; H -1.364 -3.097 3.555; H -0.081 -1.956 3.995; H 0.138 -3.041 2.615"}}, {"species": "propene", "name": "propene", "formula": "C3H6", "smiles": "C=CC", "spin": "singlet"}], "run_times": ["search over shapes, conformers and spins, with the learned potential OrbMol-v2, 3 runs (9 to 59 atoms): 18 to 1,243 s each on 4 vCPUs (AMD EPYC).", "PBE0-D3(BJ) relaxations and vibrations, in the DFT code, 2 runs (50 to 59 atoms): 1,077 to 1,943 s each on 32 vCPUs (AMD EPYC, Intel Xeon).", "single points in four functionals, with PBE0's charges and bond orders, in the DFT code, 3 runs (50 to 59 atoms): 436 to 747 s each on 32 vCPUs (AMD EPYC, Intel Xeon).", "PBE0-D3(BJ) relaxations and vibrations, in the DFT code (9 atoms): 12 s on 4 vCPUs (AMD EPYC).", "single points in four functionals, with PBE0's charges and bond orders, in the DFT code (9 atoms): 27 s on 4 vCPUs (AMD EPYC).", "search for the saddle point, with the learned potential OrbMol-v2 (59 atoms): 2,107 s on 4 vCPUs (Intel Xeon).", "PBE0-D3(BJ) saddle search and vibrations, in the DFT code (59 atoms): 1,772 s on 32 vCPUs (AMD EPYC)."]}